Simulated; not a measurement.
{"material": "amorphous Nb₀.₈Si₀.₂O₂.₄ on Si", "family": "amorphous insulators on silicon, germanium and other cubic channels", "design": {"channel": "Si", "host": "Nb", "guest": "Si", "share": 0.2, "nitrogen": 0}, "what": "one cell of amorphous Nb₀.₈Si₀.₂O₂.₄", "formula": "Nb24O72Si6", "method": "Quenched from the melt with the learned potential PET-MAD, which also gave the vibrations, and relaxed with its cell in r²SCAN (our DFT code). The gap with vibrations is from one snapshot, so its difference from the gap at rest is noisy. A gap is at Γ. It passes over one filled level for every 20 anions, and up to as many empty ones that are spread over fewer than ten atoms. Our DFT code is version 0.2.0, and VASP is version 6.6.1, in our patched build r10. PET-MAD gives forces in two ways, as the gradient of its energy and by a quicker direct prediction, which needn't agree with it. This cell was quenched with the gradient, and the glasses in the method's own check against measurements with the direct forces. The optical permittivity is from r²SCAN in VASP.", "check_against_measurements": {"summary": "This method failed its check, against internal photoemission from one group on 12 channels and photoemission from seven groups on silicon. Between channels, a change in the insulator's conduction edge over the channel's valence edge was 0.68 eV off (root mean square), where 0.5 was allowed and predicting no change gives 0.70. A change of insulator was 0.69 eV off for electrons, against 0.64, and 0.87 for holes, against 0.92. Without silica, both were about twice as far off as predicting no change. Against internal photoemission, the conduction edges of insulators other than silica lay 0.5 eV too low on silicon, on average, and 0.5 eV too high on germanium. Barriers for holes were 0.7 eV too high on average, and Al₂O₃'s and HfO₂'s on silicon 0.9 to 2.3 eV too high. Nine of the alloy channels weren't compared, SiGe among them. The channel's gap, which the barrier for electrons subtracts, is unchecked, as are the density, the permittivity and the bonds.", "properties": {}}, "caveats": ["By our own rule, a cell is partly crystallised if its cations' strongest Bragg peak is over half a perfect crystal's. Glassy ones have 0.15 to 0.4 of it, and some lie between.", "The hybrid's gaps of these glasses can miss those of real films by about 2 eV either way. Silica's is 9.9 eV against a measured 8.9 (Afanas'ev and Stesmans, 2000)."], "quench_ps": 13.8, "partly_crystallised": false, "density_g_cm3": 3.573, "optical_permittivity_zz": 3.808, "gap_ev": {"r2scan": 3.608, "hse06": 4.652, "dielectric_dependent_pbe0": 5.534, "dielectric_dependent_pbe0_with_vibrations": 5.22}, "cations": {"Nb": {"anions_around": 5.458, "median_bond_angstrom": 1.943}, "Si": {"anions_around": 4.0, "median_bond_angstrom": 1.628}}, "largest_force_left_ev_angstrom": 0.043, "structure_from_learned_potential": {"lattice_angstrom": [[11.926, 0.0, 0.0], [0.0, 11.926, 0.0], [0.0, 0.0, 11.926]], "sites_fractional": [["O", 0.1754, 0.0591, 0.5532], ["Nb", 0.8963, 0.3415, 0.0776], ["Nb", 0.3125, 0.3423, 0.8057], ["Nb", 0.8348, 0.4333, 0.3121], ["O", 0.5779, 0.1941, 0.0171], ["O", 0.9187, 0.3158, 0.2385], ["O", 0.03, 0.2652, 0.0376], ["Nb", 0.5626, 0.2558, 0.648], ["Nb", 0.4664, 0.92, 0.9094], ["O", 0.7139, 0.3002, 0.3187], ["O", 0.6288, 0.0279, 0.1571], ["O", 0.6895, 0.5082, 0.3507], ["Nb", 0.2374, 0.9119, 0.5317], ["Si", 0.8428, 0.7614, 0.8022], ["O", 0.6859, 0.2671, 0.5306], ["O", 0.4405, 0.3243, 0.9043], ["O", 0.5616, 0.0003, 0.3821], ["O", 0.7614, 0.0873, 0.3518], ["Nb", 0.337, 0.6328, 0.8995], ["O", 0.097, 0.7973, 0.9673], ["Si", 0.2326, 0.0776, 0.8716], ["Nb", 0.6581, 0.5571, 0.744], ["O", 0.3054, 0.3937, 0.504], ["O", 0.1689, 0.8411, 0.6437], ["O", 0.4098, 0.5761, 0.4483], ["O", 0.139, 0.6039, 0.2422], ["O", 0.4146, 0.3028, 0.6886], ["O", 0.5227, 0.3889, 0.4852], ["O", 0.5418, 0.4006, 0.0964], ["Nb", 0.6807, 0.4463, 0.4972], ["O", 0.5326, 0.8009, 0.4919], ["O", 0.4632, 0.8312, 0.2736], ["Si", 0.4111, 0.4424, 0.4297], ["O", 0.6389, 0.4001, 0.6873], ["O", 0.3838, 0.953, 0.5751], ["O", 0.6791, 0.6308, 0.0922], ["O", 0.4124, 0.7778, 0.8881], ["Nb", 0.8149, 0.5811, 0.0088], ["O", 0.4529, 0.9196, 0.0675], ["O", 0.6206, 0.9779, 0.9407], ["O", 0.9744, 0.7768, 0.7664], ["O", 0.3035, 0.7864, 0.436], ["Nb", 0.5413, 0.9665, 0.5326], ["O", 0.8101, 0.4741, 0.1478], ["O", 0.1149, 0.8216, 0.196], ["O", 0.1381, 0.9384, 0.3909], ["Nb", 0.1873, 0.2576, 0.0548], ["O", 0.8371, 0.4151, 0.4728], ["O", 0.2269, 0.3645, 0.9518], ["Nb", 0.4916, 0.9753, 0.2137], ["O", 0.6674, 0.5768, 0.5746], ["O", 0.1119, 0.5365, 0.4665], ["Si", 0.0624, 0.8506, 0.3182], ["O", 0.2629, 0.1808, 0.3787], ["O", 0.6747, 0.9861, 0.6112], ["O", 0.7787, 0.2587, 0.0335], ["O", 0.8417, 0.0756, 0.1346], ["O", 0.9551, 0.0907, 0.4483], ["O", 0.9672, 0.6408, 0.0869], ["Nb", 0.1076, 0.6903, 0.1032], ["O", 0.7775, 0.0863, 0.8894], ["O", 0.0473, 0.736, 0.3905], ["O", 0.3763, 0.2505, 0.0963], ["O", 0.4903, 0.6201, 0.2562], ["O", 0.2049, 0.292, 0.2026], ["Nb", 0.644, 0.1861, 0.3914], ["Nb", 0.6835, 0.0017, 0.782], ["Nb", 0.7108, 0.1043, 0.0328], ["O", 0.7868, 0.8834, 0.7854], ["O", 0.6161, 0.1584, 0.751], ["O", 0.3325, 0.5057, 0.8129], ["Nb", 0.4395, 0.7262, 0.3919], ["O", 0.3582, 0.0247, 0.871], ["O", 0.1486, 0.9818, 0.8247], ["Nb", 0.9037, 0.0611, 0.281], ["O", 0.7217, 0.5261, 0.8937], ["Nb", 0.1167, 0.8232, 0.8159], ["O", 0.227, 0.6237, 0.0149], ["O", 0.8381, 0.7202, 0.9323], ["Nb", 0.3534, 0.2336, 0.2686], ["O", 0.0859, 0.2804, 0.4889], ["O", 0.2407, 0.1945, 0.8034], ["Nb", 0.1019, 0.1271, 0.4286], ["O", 0.37, 0.066, 0.2263], ["O", 0.1796, 0.3933, 0.6957], ["O", 0.9452, 0.5471, 0.3257], ["O", 0.0533, 0.1164, 0.268], ["O", 0.5413, 0.927, 0.7625], ["O", 0.5104, 0.2063, 0.308], ["Si", 0.4872, 0.2935, 0.0287], ["O", 0.2033, 0.1078, 0.0014], ["O", 0.4488, 0.6003, 0.0172], ["O", 0.9152, 0.4589, 0.9702], ["Nb", 0.1594, 0.4045, 0.5447], ["Si", 0.064, 0.6048, 0.3562], ["Nb", 0.5455, 0.5585, 0.1286], ["O", 0.3872, 0.3908, 0.3077], ["O", 0.7765, 0.6703, 0.7301], ["O", 0.9393, 0.9082, 0.2954], ["O", 0.2232, 0.7092, 0.8091], ["O", 0.5249, 0.1393, 0.5385], ["O", 0.5293, 0.6133, 0.7803]]}, "structure_after_r2scan": {"lattice_angstrom": [[11.848, -0.059, -0.098], [-0.059, 11.877, -0.145], [-0.098, -0.145, 11.729]], "sites_fractional": [["O", 0.1766, 0.0582, 0.5607], ["Nb", 0.887, 0.3409, 0.075], ["Nb", 0.3029, 0.332, 0.8015], ["Nb", 0.8408, 0.4339, 0.3185], ["O", 0.5703, 0.1868, 0.0246], ["O", 0.9029, 0.3052, 0.2414], ["O", 0.0253, 0.2717, 0.0401], ["Nb", 0.5596, 0.2616, 0.6614], ["Nb", 0.4607, 0.9279, 0.8937], ["O", 0.7063, 0.3193, 0.3451], ["O", 0.6356, 0.0175, 0.1559], ["O", 0.699, 0.5214, 0.356], ["Nb", 0.2403, 0.9122, 0.5265], ["Si", 0.8447, 0.7563, 0.8045], ["O", 0.689, 0.28, 0.5515], ["O", 0.4339, 0.3053, 0.8981], ["O", 0.5678, 0.9952, 0.3813], ["O", 0.7626, 0.1042, 0.3522], ["Nb", 0.3467, 0.6324, 0.883], ["O", 0.107, 0.7854, 0.9594], ["Si", 0.2254, 0.0735, 0.8664], ["Nb", 0.6388, 0.5617, 0.7599], ["O", 0.3014, 0.4029, 0.5094], ["O", 0.1796, 0.832, 0.6365], ["O", 0.4198, 0.5755, 0.4496], ["O", 0.157, 0.6087, 0.2453], ["O", 0.4004, 0.2849, 0.6814], ["O", 0.5211, 0.3841, 0.4986], ["O", 0.5359, 0.405, 0.0846], ["Nb", 0.6841, 0.4467, 0.4942], ["O", 0.5353, 0.7996, 0.4886], ["O", 0.471, 0.8257, 0.2644], ["Si", 0.4125, 0.4402, 0.4378], ["O", 0.6145, 0.4007, 0.7318], ["O", 0.3874, 0.9582, 0.5671], ["O", 0.6917, 0.6399, 0.1145], ["O", 0.3817, 0.7969, 0.8676], ["Nb", 0.8175, 0.5884, 0.0197], ["O", 0.4516, 0.922, 0.0557], ["O", 0.6211, 0.9775, 0.9344], ["O", 0.9743, 0.7639, 0.7586], ["O", 0.3051, 0.786, 0.4252], ["Nb", 0.548, 0.9644, 0.5322], ["O", 0.8143, 0.4748, 0.154], ["O", 0.1205, 0.8242, 0.188], ["O", 0.1407, 0.9436, 0.3856], ["Nb", 0.1838, 0.2546, 0.0559], ["O", 0.8455, 0.4294, 0.4841], ["O", 0.2264, 0.3607, 0.954], ["Nb", 0.4935, 0.97, 0.2069], ["O", 0.6516, 0.5651, 0.5898], ["O", 0.1206, 0.5537, 0.4732], ["Si", 0.0621, 0.8562, 0.3083], ["O", 0.2677, 0.1786, 0.3874], ["O", 0.6881, 0.9893, 0.6069], ["O", 0.7666, 0.2597, 0.0283], ["O", 0.8425, 0.0823, 0.1302], ["O", 0.9571, 0.0903, 0.4522], ["O", 0.9815, 0.6309, 0.0857], ["Nb", 0.1236, 0.686, 0.0995], ["O", 0.7821, 0.0863, 0.8872], ["O", 0.0436, 0.7425, 0.3808], ["O", 0.3722, 0.2469, 0.0976], ["O", 0.4855, 0.6125, 0.2493], ["O", 0.2036, 0.2849, 0.2085], ["Nb", 0.6401, 0.1887, 0.4035], ["Nb", 0.6907, 0.0005, 0.7776], ["Nb", 0.7057, 0.1003, 0.0316], ["O", 0.7907, 0.8789, 0.7865], ["O", 0.6106, 0.1538, 0.7555], ["O", 0.341, 0.4926, 0.8125], ["Nb", 0.4406, 0.7227, 0.3852], ["O", 0.3597, 0.0411, 0.8624], ["O", 0.1519, 0.9669, 0.8203], ["Nb", 0.9048, 0.0711, 0.2789], ["O", 0.6994, 0.5431, 0.9134], ["Nb", 0.1217, 0.8057, 0.8063], ["O", 0.2447, 0.6244, 0.011], ["O", 0.8473, 0.7227, 0.9382], ["Nb", 0.3534, 0.2268, 0.271], ["O", 0.0857, 0.2884, 0.4845], ["O", 0.2176, 0.1898, 0.7979], ["Nb", 0.1043, 0.1296, 0.4361], ["O", 0.3704, 0.0599, 0.2292], ["O", 0.1714, 0.3973, 0.7], ["O", 0.9622, 0.5384, 0.3219], ["O", 0.0547, 0.1235, 0.2715], ["O", 0.5438, 0.9241, 0.7486], ["O", 0.5186, 0.2001, 0.3025], ["Si", 0.4814, 0.2891, 0.0267], ["O", 0.197, 0.1038, 0.9994], ["O", 0.4643, 0.6248, 0.0085], ["O", 0.8958, 0.4566, 0.9639], ["Nb", 0.1545, 0.4159, 0.5476], ["Si", 0.0749, 0.611, 0.3552], ["Nb", 0.5512, 0.5643, 0.1196], ["O", 0.3929, 0.3823, 0.3141], ["O", 0.7675, 0.6633, 0.7397], ["O", 0.9404, 0.9164, 0.2841], ["O", 0.2152, 0.6789, 0.7939], ["O", 0.5366, 0.14, 0.5362], ["O", 0.508, 0.6299, 0.7872]]}, "run_times": ["r²SCAN and HSE06 on the channel's crystal in our DFT code (8 atoms): 26 s on 16 vCPUs (Intel Xeon).", "melt and quench of the insulator on the channel with PET-MAD, 10 runs (223 atoms): 582 to 1,445 s each on 16 vCPUs (AMD EPYC, Intel Xeon).", "r²SCAN relaxation of the stack in our DFT code, 10 runs (223 atoms): 152 to 342 s each on 16 vCPUs (AMD EPYC, Intel Xeon).", "melt, quench and vibrations of the glass with PET-MAD, on its energy's gradient, 6 runs (102 atoms): 3,851 to 4,042 s each on 4 vCPUs (AMD EPYC).", "r²SCAN relaxation of the glass in our DFT code, 6 runs (102 atoms): 176 to 1,251 s each on 16 vCPUs (AMD EPYC, Intel Xeon).", "levels of the glass in our DFT code, once with HSE06 and twice with dielectric-dependent PBE0, 6 runs (102 atoms): 224 to 452 s each on 16 vCPUs (AMD EPYC, Intel Xeon)."]}